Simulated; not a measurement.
{"formula": "Ba5Pt2O9", "space_group": "P321", "property": "point defect", "of": {"defect": "C on O's site", "site": ["O", "3f", 0.1484, 0, 0.5]}, "method": {"name": "HSE06 supercell at one k-point, with the atoms held where r²SCAN left them after a search in PBEsol, and corrected for its size", "program": "VASP 6.6.1, with our DFT code for the band gap and the permittivities, and pydefect 0.10.1 for the correction"}, "notes": ["Only the nearest neighbours are listed, so longer bonds may be left out.", "The remaining notes are on the crystal's structure and ground state.", "In our tests on compounds of Rh, Ir, Pd, Pt or Au with oxygen or a halogen, the gap in r²SCAN was typically 30 to 50% narrower than HSE06's, which may itself be too wide.", "With spin–orbit coupling a gap in r²SCAN is usually too narrow, so it needn't be nearer the real one than the gap without."], "caution": "Some of these results are doubtful; see the notes after them.", "values": {"host_band_gap_eV": 3.67, "stable_charges": [1, 0, -1, -2], "transition_levels": [{"charges": "+1/0", "above_valence_band_eV": 0.69, "below_conduction_band_eV": 2.98}, {"charges": "0/-1", "above_valence_band_eV": 1.56, "below_conduction_band_eV": 2.11}, {"charges": "-1/-2", "above_valence_band_eV": 3.38, "below_conduction_band_eV": 0.3}]}, "structure": {"cell": {"a": 10.188, "c": 8.926}, "sites": [["Ba", "1a", 0, 0, 0], ["Ba", "2d", "1/3", "2/3", 0.2466], ["Ba", "3e", 0.6339, 0, 0], ["Ba", "3f", 0.6697, 0, 0.5], ["Ba", "6g", 0.0313, 0.3347, 0.7361], ["Pt", "2c", 0, 0, 0.3458], ["Pt", "2d", "1/3", "2/3", 0.5912], ["Pt", "2d", "1/3", "2/3", 0.9001], ["O", "3f", 0.1484, 0, 0.5], ["O", "6g", 0.0069, 0.8329, 0.2215], ["O", "6g", 0.1718, 0.6497, 0.7458], ["O", "6g", 0.1754, 0.4897, 0.0251], ["O", "6g", 0.1764, 0.4938, 0.4664]], "relaxed_in": "r²SCAN", "starting_structure": "a calculated one from the Materials Project"}, "ground_state": {"method": "r²SCAN", "program": "our DFT code", "energy_above_hull_meV_per_atom": 0, "magnetic_order": "none"}, "notes_on_the_results": {"notes": ["Charges from +2 to −2 were calculated, in a supercell of 96 atoms whose images lie 10.2 Å apart. There, at one mean-value k-point, away from Γ, VASP relaxed 15 defect structures with PBEsol, and then, with r²SCAN, the best at each charge that the defect held. A relaxation stops, often at its first step in the second functional, once it is predicted to gain under 4 meV more in the first or 8 meV in the second, and that gain is counted. One that runs out of steps may have up to 50 meV left. The size correction (after Kumagai and Oba) uses a static permittivity of 16.1 to 19.2 by axis. Of three sites it is on the one that is lowest at a charge of −2, by 1.58 and 1.84 eV in PBEsol. Its other charges were started only there, and on another site its levels may differ. Of the five sites that O has, only three were calculated.", "VASP then ran HSE06 on five of the defect's structures and on the perfect cell, with the atoms held. Those are the states that were stable in r²SCAN or might become so, and the hybrid hasn't tested any other charge. The valence-band top is the perfect cell's highest level, moved by r²SCAN's step from its k-point to the true top, and the gap of 3.7 eV is HSE06's by our DFT code. These values leave out spin–orbit coupling, which narrows the ground state's gap by 0.12 eV.", "As the Fermi level rises through the gap, the defect's charge goes from +1 to 0, then −1, then −2. (+1/0) lies 0.69 eV above the valence-band top and 2.98 eV below the conduction-band bottom. (0/−1) lies 1.56 eV above the valence-band top and 2.11 eV below the conduction-band bottom. (−1/−2) lies 3.38 eV above the valence-band top and 0.30 eV below the conduction-band bottom.", "Counting from the valence-band top, the study from r²SCAN's energies, in the same gap, has (+2/+1) at 0.57 eV; (+1/0) at 0.94 eV; (0/−1) at 1.68 eV; (−1/−2) at 3.32 eV.", "At a charge of −2, it has 2 Pt at 2.02 Å and 4 Ba at 2.69 to 2.91 Å, where O had 2 Pt at 2.04 Å and 4 Ba at 2.75 to 2.92 Å. At a charge of −1, with one unpaired electron and 67% of the atoms' spin on one C, it has 2 Pt at 1.99 Å and 4 Ba at 2.79 to 2.96 Å, where O had 2 Pt at 2.04 Å and 4 Ba at 2.75 to 2.92 Å. At a charge of 0, it has 2 Pt at 1.92 Å and 3 Ba at 2.88 to 2.99 Å, where O had 2 Pt at 2.04 Å and 4 Ba at 2.75 to 2.92 Å (of which 1 Ba is now 3.13 Å away). At a charge of +1, with one unpaired electron and 83% of the atoms' spin on one C, two Pt and two O, it has 2 Pt at 1.90 Å and 1 Ba at 3.07 Å, where O had 2 Pt at 2.04 Å and 4 Ba at 2.75 to 2.92 Å (of which 3 Ba are now 2.96 to 3.14 Å away).", "At a charge of +2, HSE06 leaves a force of 1.4 eV/Å, net of any in the perfect cell, on an atom of a localised state that misses being stable by 0.23 eV, so that state might gain up to some tenths of an eV by relaxing.", "That near the conduction-band bottom, and at so high a charge, (−1/−2) may not lie in the gap at all, given the error of the correction for the cell's size. Not every starting structure settled in the search for a distortion that traps a hole at a charge of −2, so a lower state at a charge of −1 may have been missed.", "In the study in r²SCAN, the last electron at a charge of −2 is bound hardly more deeply, if at all, than one that traps itself in the perfect crystal, which gains 1.12 eV with its self-interaction avoided. So it may belong or pass to the host, and that charge may not be stable. In such a compound of Pt, HSE06's gap may be too wide as well as too narrow, and the levels' depths err with it.", "The remaining notes are on the crystal's structure and ground state.", "The ground state's band edges weren't searched for again with spin–orbit coupling, so its gap with that may be too wide."], "on_the_method": {"known_error": "Only two deep acceptors' levels were checked, which were 0.06 and 0.13 eV deeper than measured."}}, "run_times": {"this_property": ["Our DFT code, r²SCAN single point (48 atoms, 18 k-points): 55 s on 4 vCPUs (AMD EPYC).", "Our DFT code, HSE06 single point with band energies (48 atoms, 18 k-points, bands at 1 k-point): 6.2 min on 32 vCPUs (AMD EPYC).", "Our DFT code, r²SCAN single point with band energies (48 atoms, 36 k-points, bands at 4 k-points): 20 s on 16 vCPUs (AMD EPYC).", "Our DFT code, r²SCAN DFPT Γ-point phonons, permittivity and Born charges with their ground state (48 atoms, 3×3×3 k-mesh, further k-points of its own for the field's response): 7.3 min on 16 vCPUs (AMD EPYC).", "pydefect, finite-size charge corrections, 27 runs: 2 to 6 s each on 4 vCPUs, summing to 77 s.", "Its runs, timed or not, include those on the perfect crystal, and the semilocal search for the defect's structures."]}}